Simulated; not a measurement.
{"formula": "C16H13F6N5O", "space_group": "P1", "property": "relaxed structure and formation energy", "method": {"name": "r²SCAN+rVV10", "program": "dft", "known_error": "On molecular and organic crystals with hydrogen in our tests, none with a Hubbard U, it put 14 formation energies 0.1 eV per atom below their measured enthalpies, and made volumes 5% too small, on average. Its competing phases and elements may have used any of our builds. Put on one zero, their energies agreed within 0.13 meV per atom in nine of ten, but about one magnetic run in fifty ended in another state."}, "notes": ["The hull is built from a list of measured and predicted phases of these elements, in the same method. Most of those were relaxed by a learned potential and then loosely by DFT, which in a few left the potential's cell as it was.", "The formation energy leaves out zero-point energy, which matters with so much hydrogen, and in our tests those of compounds rich in N–H bonds lay 0.06 to 0.19 eV per atom below their measured enthalpies.", "The cohesive energy is relative to free atoms, and not to free molecules.", "An organic compound can lie far above the hull and still keep, since its bonds change only over high barriers.", "The groups are judged by their atoms' distances, and leave out bonds to metals.", "A label such as C1 counts that element's sites, in the structure's order.", "The formation energy is relative to graphite, H₂ molecules, O₂ molecules, N₂ molecules and F₂ molecules.", "Our list of phases has no other structure of this formula, so none was compared.", "In a crystal of molecules, the gap in r²SCAN+rVV10 was typically 35 to 45% narrower than by G₀W₀ in our tests."], "values": {"formation_energy_eV_per_atom": -0.391, "energy_above_hull_meV_per_atom": 314, "cohesive_energy_eV_per_atom": 4.92, "band_gap_eV": 3.93, "gap_is_direct": false, "least_direct_gap_eV": 4.06, "density_g_per_cm3": 1.77, "volume_Å3_per_atom": 9.28, "magnetic_order": "none", "covalent_groups_of_non_metals_per_formula_unit": {"C16H13F6N5O": 1}, "dimensions_of_bonding": 0, "is_polar": true, "nearest_neighbours_Å": {"H–N": 1.02, "C–H": 1.08, "C–O": 1.23, "C–N": 1.31, "C–F": 1.33, "C–C": 1.38}, "neighbours": {"C1": "1 H at 1.11 Å, 2 N at 1.45 and 1.47 Å and 1 C at 1.49 Å", "C2 and C9": "2 H at 1.09 to 1.10 Å (107 to 108° apart) and 2 C at 1.50 to 1.53 Å (C–C–C 111 to 115°)", "C3 and C15": "1 H at 1.08 Å and 2 C at 1.38 to 1.40 Å (C–C–C 118 to 121°)", "C4, C6 and C10": "1 F at 1.33 to 1.36 Å and 2 C at 1.38 to 1.39 Å", "C5 and C8": "2 H at 1.09 Å (108 to 109° apart), 1 N at 1.45 to 1.47 Å and 1 C at 1.52 Å (N–C–C 108 to 111°)", "C7": "1 O at 1.23 Å, 1 N at 1.36 Å and 1 C at 1.51 Å", "C11": "3 F (1 at 1.33 and 2 at 1.35 Å) and 1 C at 1.49 Å", "C12 and C14": "2 N at 1.31 to 1.36 Å and 1 C at 1.49 Å", "C13": "3 C (1 at 1.39, 1 at 1.40 and 1 at 1.50 Å)", "C16": "1 H at 1.10 Å, 1 N at 1.46 Å and 2 C at 1.52 and 1.53 Å", "H1, H2, H3, H4, H5, H6, H7, H8, H9, H11, H12 and H13": "1 C at 1.08 to 1.11 Å", "H10": "1 N at 1.02 Å, facing 1 O at 2.15 Å (N–H···O 151°)", "O": "1 C at 1.23 Å", "N1": "3 C (1 at 1.36, 1 at 1.45 and 1 at 1.47 Å)", "N2 and N3": "1 C at 1.31 Å and 1 N at 1.37 Å (C–N–N 107 to 108°)", "N4": "1 H at 1.02 Å and 2 C at 1.45 and 1.46 Å (C–N–C 108°)", "N5": "3 C (1 at 1.35, 1 at 1.36 and 1 at 1.47 Å)", "F1, F2, F3, F4, F5 and F6": "1 C at 1.33 to 1.36 Å"}, "lowest_mixture_of_other_formulas": [{"formula": "C", "share_of_atoms": 0.378}, {"formula": "NH4HF2", "space_group": "Pmna", "share_of_atoms": 0.325, "formation_energy_eV_per_atom": -1.183, "structure_is_from": "the Materials Project"}, {"formula": "NH4(HF)3F", "space_group": "R3c", "share_of_atoms": 0.195, "formation_energy_eV_per_atom": -1.365, "structure_is_from": "the Materials Project"}, {"formula": "N2", "space_group": "P4_2/mnm", "share_of_atoms": 0.065, "formation_energy_eV_per_atom": -0.047, "structure_is_from": "the Materials Project"}, {"formula": "CO2", "space_group": "Pa-3", "share_of_atoms": 0.037, "formation_energy_eV_per_atom": -1.384, "structure_is_from": "the Materials Project"}], "energy_above_that_mixture_meV_per_atom": 314}, "measured": ["Measured at 100 K: a = 4.685 Å, b = 5.668 Å, c = 15.258 Å, α = 98.84°, β = 91.27° and γ = 93.32° (You et al., Chemical communications (Cambridge, England), 2021; COD 7129005). The relaxed volume is 4.8% smaller. In the measured cell, the relaxed fractional coordinates put every atom but H within 0.14 Å of its measured place, and every H within 0.21 Å. A measured place of H is often rough, above all where it was found with X-rays, which hardly see H and put it too near the atom that it is bonded to.", "Measured: volume 9.74 Å³/atom (100 K, diffraction)."], "structure": {"cell": {"a": 4.562, "b": 5.583, "c": 15.084, "alpha": 97.84, "beta": 90.84, "gamma": 91.79}, "sites": [["C", "1a", 0, 0, 0], ["C", "1a", -0.0058, 0.3372, 0.1583], ["C", "1a", 0.0325, 0.9819, 0.3582], ["C", "1a", 0.0827, 0.2904, 0.4861], ["C", "1a", 0.1182, 0.2407, 0.8373], ["C", "1a", 0.161, 0.0691, 0.4403], ["C", "1a", 0.1634, 0.3977, 0.0787], ["C", "1a", 0.2979, 0.2798, 0.9237], ["C", "1a", 0.6919, 0.0291, 0.2283], ["C", "1a", 0.7528, 0.3351, 0.3673], ["C", "1a", 0.7808, 0.9297, 0.6735], ["C", "1a", 0.7798, 0.8826, 0.7685], ["C", "1a", 0.8228, 0.1145, 0.3194], ["C", "1a", 0.8774, 0.9113, 0.9089], ["C", "1a", 0.8758, 0.4265, 0.4498], ["C", "1a", 0.9063, 0.0704, 0.1546], ["H", "1a", 0.0987, 0.8086, 0.3243], ["H", "1a", 0.1028, 0.9661, 0.1636], ["H", "1a", 0.1264, 0.4038, 0.2179], ["H", "1a", 0.1857, 0.8863, 0.0129], ["H", "1a", 0.2605, 0.2275, 0.7795], ["H", "1a", 0.399, 0.4605, 0.9335], ["H", "1a", 0.4728, 0.1499, 0.9208], ["H", "1a", 0.4934, 0.1269, 0.2185], ["H", "1a", 0.6296, 0.8367, 0.2223], ["H", "1a", 0.6814, 0.8238, 0.0611], ["H", "1a", 0.813, 0.5989, 0.4846], ["H", "1a", 0.7945, 0.4424, 0.1601], ["H", "1a", 0.9679, 0.3869, 0.8334], ["O", "1a", 0.3235, 0.5816, 0.0845], ["N", "1a", 0.1184, 0.248, 0.0004], ["N", "1a", 0.6274, 0.709, 0.7988], ["N", "1a", 0.6909, 0.7278, 0.8887], ["N", "1a", 0.7741, 0.9938, 0.066], ["N", "1a", 0.9423, 0.0154, 0.8353], ["F", "1a", 0.0549, 0.9277, 0.6416], ["F", "1a", 0.2111, 0.3717, 0.565], ["F", "1a", 0.3644, 0.9417, 0.4764], ["F", "1a", 0.554, 0.472, 0.3314], ["F", "1a", 0.6185, 0.7624, 0.6222], ["F", "1a", 0.6759, 0.1488, 0.6655]], "relaxed_in": "r²SCAN+rVV10", "before_relaxation": {"source": "a measured one from the Crystallography Open Database", "space_group": "P1", "cell": {"a": 4.685, "b": 5.668, "c": 15.258, "alpha": 98.84, "beta": 91.27, "gamma": 93.32}, "sites": [["C", "1a", 0, 0, 0], ["C", "1a", 0.0024, 0.3419, 0.1575], ["C", "1a", 0.0286, 0.9941, 0.3555], ["C", "1a", 0.0769, 0.2947, 0.4845], ["C", "1a", 0.1106, 0.2458, 0.8412], ["C", "1a", 0.1499, 0.0799, 0.4378], ["C", "1a", 0.1687, 0.3995, 0.079], ["C", "1a", 0.297, 0.276, 0.9252], ["C", "1a", 0.6998, 0.0374, 0.2252], ["C", "1a", 0.7613, 0.3391, 0.3665], ["C", "1a", 0.763, 0.9398, 0.677], ["C", "1a", 0.7677, 0.8888, 0.7704], ["C", "1a", 0.8283, 0.1236, 0.3171], ["C", "1a", 0.8729, 0.9146, 0.909], ["C", "1a", 0.8785, 0.4273, 0.4495], ["C", "1a", 0.9114, 0.0776, 0.1534], ["H", "1a", 0.0814, 0.8455, 0.3244], ["H", "1a", 0.0841, 0.9857, 0.1605], ["H", "1a", 0.1212, 0.3951, 0.2123], ["H", "1a", 0.1525, 0.8932, 0.0133], ["H", "1a", 0.2313, 0.2382, 0.7885], ["H", "1a", 0.3962, 0.4373, 0.9349], ["H", "1a", 0.4441, 0.1564, 0.9185], ["H", "1a", 0.5261, 0.1238, 0.2168], ["H", "1a", 0.6423, 0.8647, 0.2195], ["H", "1a", 0.6827, 0.8461, 0.0632], ["H", "1a", 0.8243, 0.5744, 0.4815], ["H", "1a", 0.8292, 0.4346, 0.1619], ["H", "1a", 0.9884, 0.3829, 0.8423], ["O", "1a", 0.3232, 0.5845, 0.0847], ["N", "1a", 0.1255, 0.2454, 0.0016], ["N", "1a", 0.6204, 0.7131, 0.7982], ["N", "1a", 0.6881, 0.7302, 0.8879], ["N", "1a", 0.7793, 0.9989, 0.065], ["N", "1a", 0.9319, 0.0218, 0.8374], ["F", "1a", 0.024, 0.9364, 0.6438], ["F", "1a", 0.2011, 0.3742, 0.5645], ["F", "1a", 0.3439, 0.9529, 0.4738], ["F", "1a", 0.5693, 0.4726, 0.331], ["F", "1a", 0.5945, 0.7784, 0.6252], ["F", "1a", 0.6687, 0.1555, 0.6731]]}}, "notes_on_the_results": {"notes": ["DFT reaches this structure both by itself and after a learned potential has taken the relaxation's first steps. No distortion of lower symmetry was looked for, except any that an order of spins or orbitals brings, so the crystal may be unstable against one.", "The strongest bonds, judged by their lengths, form separate C₁₆H₁₃ON₅F₆ groups, and the shortest contact between those is H–H at 2.08 Å. Between atoms other than H it is F–F at 2.76 Å.", "No moments survive from a start with parallel spins.", "The band gap is indirect, from the zone-boundary point k = (0.5, 0, 0) to the zone-boundary point k = (0, 0.5, 0). The least direct gap lies at the zone-boundary point k = (0.5, 0, 0). Here k is in the reciprocal axes of the conventional cell."]}, "run_times": {"relaxation_and_ground_state": ["The learned potential PET-MAD, first guess at the structure, which DFT may not use (41 atoms): 81 s on 4 vCPUs (AMD EPYC).", "r²SCAN+rVV10 single point, 2 runs (41 atoms, 24 k-points, spin-polarised): 17 s each on 16 vCPUs (AMD EPYC).", "r²SCAN+rVV10 relaxation, 5 runs (41 atoms): from 14 s (32 k-points, 2 steps) to 39 s (112 k-points, 2 steps) on 16 vCPUs (AMD EPYC), summing to 2.2 min.", "r²SCAN+rVV10 single point with band energies, 2 runs (41 atoms, 32 k-points): 13 s (bands at 14 k-points) and 31 s (bands at 77 k-points) on 16 vCPUs (AMD EPYC).", "Together these used 61 vCPU-minutes."]}}